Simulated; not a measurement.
{"formula": "AuZnSb2", "space_group": "Cm", "property": "Mössbauer parameters", "of": {"nucleus": "197Au"}, "method": {"name": "r²SCAN", "program": "dft", "known_error": "Those of linear gold(I) were 11 to 38% too small, and those of square-planar gold(III) up to 1.9 mm/s off, most of all where the measured one is near zero."}, "notes": ["Spin–orbit coupling is left out, which can move the gradients at and beside Au and Sb. In our tests it moved some heavy elements' by next to nothing, and Bi's in Bi₂Se₃ by over half.", "The line was fitted to shifts from −1.47 to +2.45 mm/s, so one outside that range may be further off."], "values": {"sites": {"Au": {"isomer_shift_mm_per_s": null, "quadrupole_splitting_mm_per_s": -2.3, "Vzz_1e21_V_per_m2": -21.7, "asymmetry": 0.01, "Vzz_axis": "along its bonds to Sb and Zn"}}}, "structure": {"cell": {"a": 8.111, "b": 3.959, "c": 6.284, "beta": 112.01}, "sites": [["Au", "2a", 0, 0, 0], ["Zn", "2a", 0.2362, 0, 0.8128], ["Sb", "2a", 0.4544, 0, 0.5937], ["Sb", "2a", 0.7714, 0, 0.2234]], "relaxed_in": "r²SCAN", "starting_structure": "a calculated one from the Alexandria database"}, "ground_state": {"method": "r²SCAN", "program": "dft", "energy_above_hull_meV_per_atom": 116, "magnetic_order": "none"}, "notes_on_the_results": {"notes": ["The parameters are for atoms at rest. Velocities are for the γ ray of 77.3 keV. The splitting has the sign of eQVzz, for the ground level's tabulated quadrupole moment Q of +547 mb (Stone, IAEA, INDC(NDS)-0833, 2021).", "At Au the isomer shift comes out as +2.82 mm/s.", "By Löwdin's projections in the DFT code, Au's d orbitals hold 9.70 electrons, and dxy + dx²−y² − (dxz + dyz)/2 − dz² is +0.05, with z along the axis of Vzz. These counts move charge from anions to cations, so they compare only between sites with like neighbours, and to about 0.03 electron. A positive imbalance makes Vzz more positive, but uneven p orbitals, which aren't counted, often outweigh it.", "The isomer shift is against a source in Pt, from the density at the nucleus by a straight line that is fitted to the measured shifts of 12 sites. It misses those by nearly a fifth of their range, so the shift isn't given as a value."]}, "run_times": {"this_property": ["r²SCAN single point with electric field gradients (4 atoms, 11,264 k-points): 88 s on 16 vCPUs (Intel Xeon).", "r²SCAN single point with electric field gradients on a coarser k-mesh as a check (4 atoms, 4,608 k-points): 3.9 min on 4 vCPUs (Intel Xeon).", "r²SCAN single point (4 atoms, 2,304 k-points): 34 s on 16 vCPUs (Intel Xeon).", "Together these used 48 vCPU-minutes."]}}